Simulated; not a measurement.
{"formula": "Ca2ZrTiO6", "space_group": "P2_1/c", "property": "elastic stiffness", "method": {"name": "r²SCAN, from the stresses under strains of about 1% with the atoms relaxed, at 0 K", "program": "dft", "known_error": "In our tests of r²SCAN on semiconductors and insulators without moments, the bulk modulus was typically 6% from the measured one (167 crystals), and the shear modulus 4%, mostly too high (57)."}, "notes": ["The constants are the independent ones, in Voigt's notation, with x along a and y in the plane of a and b.", "The first three moduli are a polycrystal's, as Hill's means of Reuss's and Voigt's bounds, and they give the sound speeds and the Debye temperature. The hydrostatic bulk modulus is a single crystal's, in the limit of zero pressure. The minimum conductivity is Cahill's estimate of what vibrations alone would carry in the same solid fully disordered, at high temperature, and isn't the crystal's.", "An elastically stable crystal can still have unstable vibrations.", "The remaining notes are on the crystal's structure and ground state.", "In a wide-gap oxide of Ti, V, Nb, Ta, Mo or W, the gap in r²SCAN is typically 0 to 15% below the measured edge of absorption, by our tests."], "structure": {"cell": {"a": 5.47, "b": 5.62, "c": 9.523, "beta": 124.81}, "sites": [["Ca", "4e", 0.2623, 0.0491, 0.7501], ["Zr", "2a", 0, 0, 0], ["Ti", "2d", 0.5, 0, 0.5], ["O", "4e", 0.1645, 0.0303, 0.2582], ["O", "4e", 0.2601, 0.6975, 0.0487], ["O", "4e", 0.3556, 0.2119, 0.0503]], "relaxed_in": "r²SCAN", "starting_structure": "a calculated one from the Alexandria database"}, "values": {"bulk_modulus_GPa": 176, "shear_modulus_GPa": 100, "young_modulus_GPa": 253, "poisson_ratio": 0.26, "elastically_stable": true, "elastic_constants_GPa": {"C11": 289, "C12": 129, "C13": 99.4, "C22": 316, "C23": 100, "C33": 321, "C44": 108, "C55": 93.1, "C66": 104, "C15": 1.6, "C25": 6.8, "C35": -7.6, "C46": 5.6}, "density_g_per_cm3": 4.36, "hydrostatic_bulk_modulus_GPa": 176, "bulk_modulus_bounds_GPa": [176, 176], "shear_modulus_bounds_GPa": [99.6, 101], "universal_anisotropy_index": 0.07, "bulk_over_shear_modulus": 1.75, "young_moduli_along_x_y_z_GPa": [225, 247, 274], "linear_compressibilities_along_x_y_z_per_TPa": [2.02, 1.72, 1.95], "longitudinal_sound_speed_km_per_s": 8.43, "transverse_sound_speed_km_per_s": 4.8, "mean_sound_speed_km_per_s": 5.33, "debye_temperature_K": 693, "minimum_lattice_thermal_conductivity_W_per_m_K": 1.9}, "ground_state": {"method": "r²SCAN", "program": "dft", "energy_above_hull_meV_per_atom": 13, "magnetic_order": "none"}, "run_times": {"this_property": ["r²SCAN relaxation in a fixed cell for the elastic constants, 9 runs (20 atoms, 72 k-points): from 8 s (1 step) to 17 s (5 steps) on 16 vCPUs (AMD EPYC), summing to 2.0 min."]}}